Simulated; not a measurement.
{"step": "Rh(acac)(cod)* + O* → Rh(acac)* + cyclo[CH(O)CH2CH2CHCHCH2CH2CH]*", "covered_by": "O*, 12 in the cell, or 7.6 a nm²", "abbreviations": {"acac": "acetylacetonate, C5H7O2", "cod": "1,5-cyclooctadiene, C8H12"}, "face": "Rh(111)", "about": "Part of a network of reactions for the thermal atomic layer deposition of Rh on itself. The slab was cut from the crystal at rev-vdW-DF2's lattice (a = 3.811 Å), and is 6.6 Å thick, with its lowest 50% of atoms held. In rev-vdW-DF2's tests of this slab with Cl, CO and an adatom, a finer k-mesh than the energies' moved an energy of adsorption by up to 0.01 eV (0.6%), a wider cell (where the site was the same) by 0.04 eV (2.1%), and more held layers by 0.06 eV (3.0%), where the percentages are of those energies' mean size. The clean slab has no moment in rev-vdW-DF2, but r²SCAN+rVV10 has a magnetic state that is 3 meV an atom lower, which isn't used.", "method": "Plane-wave PAW DFT in our DFT code. rev-vdW-DF2 made the structures and vibrations, from starts that learned potentials proposed, and r²SCAN+rVV10, optB88-vdW and RPBE are single points on those structures. optB88-vdW is close kin to rev-vdW-DF2, so their agreement shows little. RPBE has no dispersion, so it binds large fragments too weakly, to the slab and to each other. A star marks what is adsorbed. Energies are electronic, with no zero-point energy unless they say so. PET-MAD ran with D3 dispersion. The slab is Rh100, with its lowest 50 atoms held, in a cell of 1.57 nm² by 27.5 Å, with a dipole correction. Its k-mesh is 2×2 shifted for structures and 3×3 for energies, which are extrapolated from a Gaussian smearing of 0.2 eV. Each energy had a search for lower electronic states. rev-vdW-DF2's also tested for a magnet, and the other methods have spin only where it found one. In a bond or a structure the slab's atoms are marked (s) and the layer's (l), and z is from the slab's highest atom under the layer alone. Atoms count as bonded within 1.22 times the sum of their covalent radii plus 0.1 Å, and hollows of different stacking aren't told apart. Wavenumbers are with the slab held still, so by the reduced mass the stretch of a bond to one of its atoms is too low, by up to about half where that atom is much the lighter. The layer is held still too, so the stretch of a heavy atom's bond to one of its light atoms can be several times too low. The layer's copies are spectators, and whatever the equation names is added to them. Every structure has that same count, which stay whole on the slab but are arranged anew, and its energy is taken against the layer alone, as its own search arranged it, which needn't be the lowest way. What is added can squeeze the spectators into the rest of a small cell, which can cost more than on a wide face at this coverage. Only a metal atom that is added, bare or in a complex, may bond to spectators, and not if one of its ligands is their like. Any other bond to one counts as another species, and so as another step. Whether such a layer would form, or last at a process's temperature, isn't tested here. Each reactant and product is at its lowest found, in a cell of its own with the whole layer. But Rh(acac)(cod)* was sought by landing the free molecule, so a lower form may lie behind a barrier. A path may pass through such a form, and the values still count from the given one.", "the_layer_alone_in_rev-vdW-DF2": {"copies_by_their_bonds": {"O to 3 Rh": 12}}, "search": "The learned potential PET-MAD began 64 scans, tried tops in 96 further arrangements of the spectators, and refined the lowest. DFT tried 2 of its lowest paths, and a lower one may exist. Moves between sites, of the spectators too, are taken to be faster than the step.", "known_errors": ["Against 15 barriers of small molecules on Ru, Rh, Ir and NiAl, derived from measurements (three are those of functionals that match molecular beams, one of them RPBE), the mean absolute error was 0.41 eV (46% of the mean size) in rev-vdW-DF2, 0.50 (55%) in r²SCAN+rVV10, 0.35 (39%) in optB88-vdW and 0.16 (18%) in RPBE. On average rev-vdW-DF2 put the 7 from the gas 0.56 eV (77%) too low, the 5 splittings on the surface 0.29 eV (31%) too low and the 3 recombinations 0.28 eV (22%) too high. In rev-vdW-DF2, 29 differences between them of over 0.2 eV (0.87 on average) were 58% off, and 86% had the right sign. So rev-vdW-DF2 missed our pass mark (0.2 eV and 25%, with differences under 50% off and 85% right in sign). RPBE met it. Trends between faces are barely tested. No measured case had a halogen, a precursor or a large ligand, or was on Mo or a silicide.", "In all 26 whole reactions that were checked against tabulated enthalpies (of metal halides, carbonyls and RuO₄), all four methods put the way from the gaseous precursor to the film too far uphill, by a mean 1.6 to 1.9 eV a molecule (47% to 57% of the mean size). Their spread doesn't show this error, and how it's shared among the steps is unknown.", "That check is of clean faces. Among spectators only two values were checked, water's binding among O on Ru and CO's barrier to burning among O on Rh (with 0.44 of a layer, against the measured 0.5), and the mean absolute error was 0.18 eV (20% of the mean size) in rev-vdW-DF2, 0.33 (37%) in r²SCAN+rVV10, 0.18 (21%) in optB88-vdW and 0.27 (30%) in RPBE. These are too few for a pass.", "A lower arrangement may exist. A fragment that is no step's reactant has seldom had such a start.", "Of 161 random states and tops on covered faces, a search twice as long from another seed found one lower by over 0.1 eV for 29 (18%), by 1.12 eV at most, and only a higher one for 25. It found one for 1 of the 2 that had none.", "In 14 random cases with no spin in the narrower cells, VASP's r²SCAN+rVV10 gave the saddles' heights over their two ends within 0.008 eV of this program's on average (1.0% of their mean size), and 0.04 eV at worst."], "outcome": "The top is a saddle that was converged on DFT's forces, with a negative curvature along its mode. DFT relaxations from its two sides gave the structures before and after it. Those could stop at 0.05 eV/Å, so either may be a shelf and no true minimum. It's the highest point of a path of several stages, not all of which DFT followed.", "top_above_the_reactants_eV": {"covered": {"rev-vdW-DF2": 3.82, "r²SCAN+rVV10": 3.94, "optB88-vdW": 4.01, "RPBE": 4.76, "range": "0.94 eV, 23% of their mean size (0.19 eV without RPBE)"}}, "rates": {"about": "By transition-state theory, at kT/h over the highest in free energy of the top and the two sides, with no tunnelling, diffusion or count of equivalent paths. Where two fragments meet, a constant is per site, and is to be multiplied by both coverages. The adsorbate's atoms vibrate harmonically on a rigid slab, with imaginary modes and those under 50 cm⁻¹ raised to that, which understates the entropy of what is loosely bound. They leave out the layer's own vibrations and the entropy of its arrangements. The products apart have no energy here, so no rise to them is counted.", "°C": [200, 300, 400], "forward": {"rev-vdW-DF2_zero_point_change_to_the_top_eV": -0.1, "rev-vdW-DF2_prefactor_over_the_top_at_300_°C_per_s": "3.0e+11", "log10_rate_constant_per_s": {"rev-vdW-DF2": [-28.1, -21.2, -16.3], "r²SCAN+rVV10": [-29.5, -22.3, -17.3], "optB88-vdW": [-30.2, -22.9, -17.8], "RPBE": [-38.2, -29.5, -23.4], "range": [10.1, 8.3, 7.1], "range_without_RPBE": [2.1, 1.7, 1.5]}}}, "in_rev-vdW-DF2": {"apart": {"Rh(acac)(cod)*": "Rh to 1 Rh; C to 1 Rh; O to 1 Rh; Rh to a spectator's O", "O*": "O to 3 Rh"}, "along_the_path": {"before": {"eV_against_the_top_on_the_structures_mesh": -1.46, "parting_Rh1–C16_Å": 2.09, "forming_C16–O36_Å": 3.03, "bonded": "Rh to 3 Rh; O to 1 Rh; C to 1 Rh (×2); O to 3 Rh"}, "top": {"eV_against_the_top_on_the_structures_mesh": 0.0, "parting_Rh1–C16_Å": 2.15, "forming_C16–O36_Å": 2.12, "bonded": "Rh to 3 Rh; C to 1 Rh (×3); O to 1 Rh; O to 2 Rh"}, "after": {"eV_against_the_top_on_the_structures_mesh": -0.89, "parting_Rh1–C16_Å": 2.68, "forming_C16–O36_Å": 1.39, "bonded": "Rh to 3 Rh; C to 1 Rh (×3); O to 1 Rh; O to 2 Rh"}}, "at_the_top": {"bonds_to_the_slab_Å": {"Rh1–Rh(s)": [2.54, 2.84, 3.01], "C6–Rh(s)": [2.27], "O7–Rh(s)": [2.18], "C8–Rh(s)": [2.18], "C18–Rh(s)": [2.15], "O36–Rh(s)": [1.99, 2.0]}, "own_bonds_Å": {"C2–C6": 1.51, "Rh1–O7": 2.07, "C6–O7": 1.33, "C6–C8": 1.48, "C8–C10": 1.47, "C10–C11": 1.5, "Rh1–O15": 2.16, "C10–O15": 1.26, "Rh1–C16": 2.15, "Rh1–H17": 1.82, "C16–H17": 1.16, "C16–C18": 1.46, "C18–C20": 1.53, "C20–C23": 1.53, "Rh1–C26": 2.28, "C23–C26": 1.5, "Rh1–C28": 2.28, "C26–C28": 1.39, "C28–C30": 1.52, "C16–C33": 1.5, "C30–C33": 1.55}, "bader_charge_e": -0.17, "bader_charges_e": {"Rh1": 0.61, "C2": 0.02, "C6": 0.58, "O7": -1.0, "C8": -0.12, "C10": 0.84, "C11": 0.02, "O15": -1.07, "C16": -0.06, "C18": -0.08, "C20": 0.04, "C23": 0.04, "C26": -0.07, "C28": -0.08, "C30": 0.06, "C33": 0.06, "O36": -0.69}, "work_function_eV": {"the_layer_alone": 6.37, "with_it": 4.48}, "wavenumbers_cm-1": "354i 69 72 97 105 127 131 141 153 164 182 187 190 201 204 220 236 243 248 257 262 290 304 322 331 352 387 417 427 458 477 480 491 545 557 607 620 653 660 753 794 803 821 831 847 854 877 933 950 954 961 977 979 986 993 1001 1004 1020 1029 1069 1098 1125 1145 1154 1172 1177 1197 1216 1239 1254 1269 1288 1304 1327 1339 1339 1347 1365 1372 1394 1400 1413 1417 1420 1421 1425 1447 1499 1517 2317 2867 2886 2892 2903 2913 2931 2946 2950 2953 2991 3012 3012 3016 3018 3039 3055 3065 3065", "to_the_nearest_spectators_Å": ["H9–O(l) 2.23", "H5–O(l) 2.39", "H19–O(l) 2.51"]}}, "notes": ["Some of the clean face's values are from a cell of another width.", "The clean face's top is no saddle."], "doubts": ["Some of these results are doubtful; see the notes after them."], "notes_on_the_results": {"doubts": ["Past the top the new bond has formed, but the products are still joined. DFT didn't follow the rest of the way, so the barrier may be too low."]}, "run_times": ["a search for a fragment's layers with the learned potential PET-MAD (133 atoms): 1,316 s on 16 vCPUs (AMD EPYC).", "anneals by molecular dynamics, and relaxations with a learned potential, and not DFT (112 atoms): 91 s on one shared H100.", "relaxations with a learned potential, and not DFT (112 atoms): 1 s on one shared H100.", "rev-vdW-DF2 relaxation of a slab in our DFT code, 5 runs (112 atoms): 83 to 780 s each on 16 vCPUs (AMD EPYC, Intel Xeon).", "rev-vdW-DF2 single point on a slab in our DFT code, with a search for lower electronic states, 4 runs (112 to 148 atoms): 72 to 1,382 s each on 16 vCPUs (AMD EPYC).", "a search for a fragment's poses with the learned potential PET-MAD (135 atoms): 2,110 s on 16 vCPUs (AMD EPYC).", "a search for a step's saddles with the learned potential PET-MAD, 2 runs (136 to 148 atoms): 6,075 to 7,546 s each on 16 vCPUs (Intel Xeon).", "a search for a fragment's poses among spectators with the learned potential PET-MAD (147 atoms): 2,195 s on 16 vCPUs (AMD EPYC).", "rev-vdW-DF2 search for a saddle and its ends in our DFT code, with the learned potential PET-MAD choosing the steps (148 atoms): 2,330 s on 16 vCPUs (AMD EPYC).", "r²SCAN+rVV10 single point on a slab in our DFT code, with a search for lower electronic states, 2 runs (112 to 148 atoms): 408 to 1,896 s each on 16 vCPUs (AMD EPYC, Intel Xeon).", "optB88-vdW single point on a slab in our DFT code, with a search for lower electronic states, 2 runs (112 to 148 atoms): 104 to 675 s each on 16 vCPUs (AMD EPYC, Intel Xeon).", "RPBE single point on a slab in our DFT code, with a search for lower electronic states, 2 runs (112 to 148 atoms): 100 to 324 s each on 16 vCPUs (AMD EPYC, Intel Xeon).", "rev-vdW-DF2 force constants of an adsorbate by finite differences in our DFT code, 6 runs (148 atoms): 1,375 to 3,379 s each on 16 vCPUs (AMD EPYC, Intel Xeon)."]}